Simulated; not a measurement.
{"formula": "Ba2ScSnTe5", "space_group": "Cmc2_1", "property": "Mössbauer parameters", "of": {"nucleus": "119Sn"}, "method": {"name": "r²SCAN+rVV10", "program": "dft", "known_error": "In our tests its isomer shifts missed 27 measured ones by 0.12 mm/s on average, and its splittings were typically a quarter off, and too large for tin(II)."}, "notes": ["The parameters are for atoms at rest. Velocities are for the γ ray of 23.87 keV. The splitting has the sign of eQVzz, for the excited level's tabulated quadrupole moment Q of −132 mb (Stone, IAEA, INDC(NDS)-0833, 2021).", "The isomer shift is against CaSnO₃ or SnO₂, from the density at the nucleus by a straight line that is fitted to the measured shifts of 27 sites. How well it ranks similar crystals hasn't been tested.", "Spin–orbit coupling is left out, which can move the gradients at and beside Sn and Te. In our tests it moved some heavy elements' by next to nothing, and Bi's in Bi₂Se₃ by over half.", "Where the asymmetry is near 1, the signs and Vzz's axis say little."], "values": {"sites": {"Sn": {"isomer_shift_mm_per_s": 2.92, "quadrupole_splitting_mm_per_s": -0.93, "Vzz_1e21_V_per_m2": 10.0, "asymmetry": 0.87, "Vzz_axis": "towards a neighbouring Te"}}}, "structure": {"cell": {"a": 4.539, "b": 19.645, "c": 14.236}, "sites": [["Ba", "4a", 0, 0.1156, 0], ["Ba", "4a", 0, 0.1393, 0.3701], ["Sc", "4a", 0, 0.2092, 0.661], ["Sn", "4a", 0, 0.4568, 0.2417], ["Te", "4a", 0, 0.0543, 0.6155], ["Te", "4a", 0, 0.2875, 0.0292], ["Te", "4a", 0, 0.3153, 0.305], ["Te", "4a", 0, 0.3548, 0.683], ["Te", "4a", 0, 0.4892, 0.9281]], "relaxed_in": "r²SCAN+rVV10", "starting_structure": "a calculated one from the Alexandria database"}, "ground_state": {"method": "r²SCAN+rVV10", "program": "dft", "energy_above_hull_meV_per_atom": 54, "magnetic_order": "none"}, "notes_on_the_results": {"notes": ["By Löwdin's projections, Sn's valence shell holds 1.68 s and 2.11 p electrons, of which the p orbital along the axis of Vzz holds 0.64 electrons, and the two across it 0.73 each on average. These counts move charge from anions to cations, so they compare only between sites with like neighbours, and to about 0.03 electron. In our tests an imbalance of under 0.2 electron followed the gradient poorly. In a few test crystals an s electron was worth about +3.6 mm/s of shift, and a p electron −0.4.", "The remaining notes are on the crystal's structure and ground state.", "Spin–orbit coupling takes the ground state's density of states at the Fermi level from 0.29 to 0.20 per eV per atom."]}, "run_times": {"this_property": ["r²SCAN+rVV10 single point with electric field gradients, 2 runs (18 atoms): 72 s (180 k-points) and 1.9 min (432 k-points) on 16 vCPUs (Intel Xeon).", "r²SCAN+rVV10 single point (18 atoms, 180 k-points): 40 s on 16 vCPUs (AMD EPYC).", "Together these used 60 vCPU-minutes."]}}